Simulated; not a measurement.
{"formula": "AgAuTe", "space_group": "C2/m", "property": "orbital make-up of the electronic states", "method": {"name": "r²SCAN+rVV10, with Löwdin's projections of the states", "program": "our DFT code", "known_error": "In our tests on 61 crystals, our DFT code and VASP agreed within 0.05 eV on a centre and 1 point on a share nine times in ten, but another choice of orbitals often changes a share by 10 to 60% of itself, and typically moves a centre by 0.1 eV, or by 0.3 for an early metal's d and 0.7 for a metal's p."}, "notes": ["Our DFT code projects the states on free atoms' orbitals, made orthogonal by Löwdin's method, and our own script averages over energy, so counts and shares are approximate.", "A shell's centre is the mean energy of the middle 80% of its filled states, over all its element's atoms, and its marks are the means around their 10% and 90% points. Its count includes its share of the bonds, so a formally empty shell has one too.", "Energies are from the Fermi level, and states are counted down to −12 eV, or −17 for Te 5s and Te 5p. A shell may have gaps between its marks, so its centre is a mean and needn't be a level. Weight in a distant band can pull a mark far out, and the centre too.", "Densities of states are of both spins, and are converged to about 5%, except beside narrow peaks and in dips. Those at the Fermi level are averaged over about 0.1 eV, so beside a steep edge they take in its tail.", "The rest of the states lies in shells that aren't named, such as most elements' outer s, or in no orbital, as between the atoms. Most metals' empty p shells aren't projected on, so their neighbours' counts and shares take in part of that weight.", "These states are calculated without spin–orbit coupling, which would split Au 5d and Te 5p."], "structure": {"cell": {"a": 7.625, "b": 6.922, "c": 5.579, "beta": 99.86}, "sites": [["Ag", "4i", 0.0503, 0, 0.2596], ["Au", "4e", 0.25, 0.25, 0], ["Te", "4i", 0.3185, 0, 0.6746]], "relaxed_in": "r²SCAN+rVV10", "starting_structure": "a calculated one from the Alexandria database"}, "values": {"filled_shells": {"Ag 4d": {"electrons_per_atom": 9.9, "centre_eV": -4.3, "lower_mark_eV": -5.5, "upper_mark_eV": -2.9}, "Au 5d": {"electrons_per_atom": 9.7, "centre_eV": -4.1, "lower_mark_eV": -5.6, "upper_mark_eV": -2.7}, "Te 5s": {"electrons_per_atom": 1.9, "centre_eV": -11.43, "lower_mark_eV": -12.2, "upper_mark_eV": -5.9}, "Te 5p": {"electrons_per_atom": 4.5, "centre_eV": -3.02, "lower_mark_eV": -6.0, "upper_mark_eV": -0.7}}, "states_at_the_fermi_level_per_eV_per_atom": 0.11, "mean_states_per_eV_per_atom_in_ranges_from_the_fermi_level": {"−1.5 to 0 eV": 0.45, "−0.3 to 0 eV": 0.19, "0 to 0.3 eV": 0.081, "0 to 1.5 eV": 0.11}, "shares_at_the_fermi_level_percent": {"Te 5p": 57, "Au 5d": 10, "Ag 4d": 9, "Te 5s": 1, "the rest": 23}, "states_at_the_fermi_level_per_eV_per_atom_of_its_element": {"Ag 4d": 0.03, "Au 5d": 0.034, "Te 5s": 0.003, "Te 5p": 0.19}}, "ground_state": {"method": "r²SCAN+rVV10", "program": "our DFT code", "energy_above_hull_meV_per_atom": 21, "magnetic_order": "none"}, "notes_on_the_results": {"notes": ["Within 1.5 eV of the Fermi level the density of states, per eV and atom and averaged over about 0.1 eV, is highest (0.70) at the lower end of that range. Within 1.5 eV of the Fermi level it is lowest (0.067) at +0.35 eV.", "The remaining notes are on the crystal's structure and ground state.", "The crystal's relaxation began in space group P2_1/c with 12 atoms in the primitive cell, and ended within 0.03 Å of the higher symmetry of space group C2/m."]}, "run_times": {"this_property": ["Our DFT code, r²SCAN+rVV10 single point with density of states (6 atoms, 7×7×7 k-mesh, 2,028-point k-mesh for the density of states): 22 s on 16 vCPUs (AMD EPYC)."]}}